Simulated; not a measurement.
{"formula": "C18H24CdN10O6", "space_group": "P-1", "property": "Seebeck coefficient against doping and temperature", "of": {"carriers": "electrons"}, "method": {"name": "Boltzmann equation at a constant relaxation time, on HSE06's bands with spin–orbit coupling, as our own script fitted them to its levels and r²SCAN's", "program": "The DFT code and BoltzTraP2 26.3.1", "known_error": "In our only tests with gaps over 1 eV in r²SCAN, on three oxides and TiCoSb, whose gaps reach 2.2 eV, it fell short of all 14 measured coefficients, typically by a third."}, "notes": ["BoltzTraP2 interpolated the bands from 56 k-points that symmetry leaves distinct, and misses further points near the edges by about 3 meV.", "Each mass is that of one parabolic band with as many electrons and the same conductivity or Seebeck coefficient.", "The values without an axis are for grains of all orientations side by side. In so low a symmetry the axes are the conductivity's principal ones, which are found anew at each doping and temperature.", "While one sign of carrier conducts, the coefficient depends on how the relaxation time changes with energy, and not on its length. The second set of values has scattering in proportion to the density of states, which in doped crystals missed measurements by more, nearly always falling short, and sometimes had the wrong sign.", "The highest power factor is sought among the dopings of 10¹⁷ to 10²¹ per cm³ that give the coefficient the carriers' own sign, and leave the Fermi level within 0.5 eV of the gap.", "Doping only moves the Fermi level in the static crystal's bands, which is crude at 10²¹ per cm³. Phonon drag and polarons are left out, and whether the crystal can be so doped or so heated isn't calculated.", "The remaining notes are on the crystal's structure and ground state.", "The gap in r²SCAN+rVV10 is typically 20 to 30% too narrow, by our tests."], "caution": "Some of these results are doubtful; see the notes after them.", "values": {"net_doping_per_cm3": [1e+18, 1e+19, 1e+20, 1e+21], "seebeck_coefficient_microvolt_per_K": {"300 K": [-741, -543, -344, -144], "600 K": [-766, -568, -369, -163], "900 K": [-770, -572, -372, -164]}, "seebeck_coefficient_with_scattering_by_density_of_states_microvolt_per_K": {"300 K": [-749, -550, -353, -160], "600 K": [-772, -574, -374, -168], "900 K": [-774, -576, -376, -168]}, "seebeck_coefficient_by_axis_microvolt_per_K": {"best conducting": {"300 K": [-739, -541, -342, -142], "600 K": [-764, -566, -367, -160], "900 K": [-768, -570, -371, -162]}, "second": {"300 K": [-744, -546, -347, -149], "600 K": [-770, -572, -372, -167], "900 K": [-773, -574, -375, -167]}, "third": {"300 K": [-744, -546, -347, -147], "600 K": [-769, -571, -372, -166], "900 K": [-772, -574, -375, -167]}}, "conductivity_over_relaxation_time_1e18_per_ohm_m_s": {"300 K": [0.00068, 0.0068, 0.067, 0.55], "600 K": [0.00039, 0.0039, 0.038, 0.34], "900 K": [0.00027, 0.0027, 0.027, 0.24]}, "conductivity_over_relaxation_time_by_axis_1e18_per_ohm_m_s": {"best conducting": {"300 K": [0.0013, 0.013, 0.12, 1.0], "600 K": [0.00071, 0.0071, 0.07, 0.61], "900 K": [0.00049, 0.0049, 0.049, 0.43]}, "second": {"300 K": [0.00048, 0.0048, 0.047, 0.39], "600 K": [0.00028, 0.0028, 0.028, 0.25], "900 K": [0.0002, 0.002, 0.02, 0.18]}, "third": {"300 K": [0.0003, 0.003, 0.029, 0.24], "600 K": [0.00017, 0.0017, 0.017, 0.15], "900 K": [0.00012, 0.0012, 0.012, 0.11]}}, "fermi_level_above_the_conduction_band_bottom_eV": {"300 K": [-0.19, -0.13, -0.07, 0.0], "600 K": [-0.41, -0.29, -0.17, -0.04], "900 K": [-0.64, -0.46, -0.28, -0.09]}, "conductivity_mass_in_electron_masses": {"300 K": [41, 41, 42, 52], "600 K": [73, 73, 74, 84], "900 K": [100, 100, 100, 120]}, "seebeck_mass_in_electron_masses": {"300 K": [6.8, 6.8, 6.7, 5.8], "600 K": [4.1, 4.1, 4.1, 3.4], "900 K": [2.8, 2.8, 2.8, 2.3]}, "highest_power_factor_over_relaxation_time_1e10_W_per_m_K2_s": {"300 K": 1.3, "600 K": 0.95, "900 K": 0.69}, "doping_at_that_power_factor_per_cm3": {"300 K": 6e+20, "600 K": 7e+20, "900 K": 7e+20}, "seebeck_coefficient_at_that_power_factor_microvolt_per_K": {"300 K": -194, "600 K": -202, "900 K": -204}, "gap_of_these_bands_eV": 4.65}, "structure": {"cell": {"a": 7.769, "b": 9.169, "c": 9.436, "alpha": 61.1, "beta": 74.18, "gamma": 67.22}, "sites": [["Cd", "1a", 0, 0, 0], ["C", "2i", 0.0084, 0.277, 0.2991], ["C", "2i", 0.0251, 0.197, 0.5917], ["C", "2i", 0.0446, 0.5806, 0.1422], ["C", "2i", 0.199, 0.2417, 0.5639], ["C", "2i", 0.2229, 0.8268, 0.46], ["C", "2i", 0.2296, 0.8789, 0.2975], ["C", "2i", 0.2374, 0.4418, 0.835], ["C", "2i", 0.2407, 0.2718, 0.9231], ["C", "2i", 0.2467, 0.5333, 0.1554], ["O", "2i", 0.3152, 0.7995, 0.7783], ["O", "2i", 0.3312, 0.9106, 0.931], ["O", "2i", 0.4539, 0.1004, 0.2687], ["N", "2i", 0.0563, 0.5347, 0.7938], ["N", "2i", 0.0607, 0.779, 0.5293], ["N", "2i", 0.0652, 0.2588, 0.9369], ["N", "2i", 0.0748, 0.8651, 0.2662], ["N", "2i", 0.3984, 0.8693, 0.8119], ["H", "2i", 0.0428, 0.7828, 0.7499], ["H", "2i", 0.1608, 0.2319, 0.2857], ["H", "2i", 0.1749, 0.3829, 0.495], ["H", "2i", 0.2661, 0.599, 0.2178], ["H", "2i", 0.2436, 0.2028, 0.68], ["H", "2i", 0.3128, 0.1776, 0.4956], ["H", "2i", 0.3201, 0.5793, 0.0333], ["H", "2i", 0.3102, 0.3932, 0.2194], ["H", "2i", 0.3119, 0.8228, 0.5326], ["H", "2i", 0.3339, 0.9271, 0.2022], ["H", "2i", 0.3424, 0.5065, 0.7988], ["H", "2i", 0.3574, 0.1597, 0.9762]], "relaxed_in": "r²SCAN+rVV10", "starting_structure": "a measured one from the Crystallography Open Database"}, "ground_state": {"method": "r²SCAN+rVV10", "program": "dft", "energy_above_hull_meV_per_atom": 298, "magnetic_order": "none"}, "notes_on_the_results": {"notes": ["The electrons are so heavy that they may hop rather than move in bands, which the calculation assumes.", "The bands are r²SCAN's, corrected by a fit to HSE06's own levels at 60 k-points. Near the edges the fit misses a point that is left out of it by about 26 meV, on average.", "The bands have a gap of 4.65 eV, against a gap of 3.71 eV in r²SCAN with spin–orbit coupling.", "Within 0.3 eV of their bottom, the conduction bands have minima at the zone-boundary point k = (0.5, 0, 0) (one valley) and at the zone-boundary point k = (0.5, 0, 0.5) (one valley, 0.04 eV higher). Here k is in the reciprocal axes of the conventional cell. Near the valence band's top the fit misses one of HSE06's own levels by 82 meV. Valleys with a barrier of under 15 meV between them count as one.", "The remaining notes are on the crystal's structure and ground state.", "Its volume ends 5% smaller than in the measured structure from which it began. The calculation leaves out thermal and zero-point expansion."]}, "run_times": {"this_property": ["r²SCAN single point, 2 runs (59 atoms): 11 s (3×3×3 k-mesh) and 16 s (80 k-points) on 16 vCPUs (AMD EPYC).", "r²SCAN single point with band energies, 2 runs (59 atoms, 3×3×3 k-mesh): 17 s (bands at 38 k-points) and 27 s (bands at 93 k-points) on 16 vCPUs (AMD EPYC).", "r²SCAN+SOC single point with band energies, 4 runs (59 atoms, 3×3×3 k-mesh): from 33 s (bands at 6 k-points) to 96 s (bands at 26 k-points) on 16 vCPUs, summing to 4.0 min.", "Gaussian-process model of a hybrid's correction to the bands, 5 runs: 2 to 4 s each on 4 vCPUs (Intel Xeon), summing to 12 s.", "HSE06+SOC single point with band energies, 8 runs (59 atoms, 8 k-points, light settings): from 2.2 min to 4.8 min (both of those: bands at 6 k-points) on 32 vCPUs (Intel Xeon), summing to 27 min.", "BoltzTraP2, band interpolation and Boltzmann transport (59 atoms, 11 bands, 56 irreducible k-points): 7 s on 4 vCPUs (Intel Xeon).", "BoltzTraP2, band interpolation and search for valleys (59 atoms, 11 bands, 56 irreducible k-points): 3 s on 4 vCPUs (Intel Xeon).", "Together these used 16 vCPU-hours."]}}